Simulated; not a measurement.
{"formula": "Hf3Zr3FeGa2", "space_group": "P-62m", "property": "magnetic ground state among collinear orders", "method": {"name": "r²SCAN", "program": "dft", "known_error": "On metals of V to Ni other than oxides and halides in our tests, it told rightly whether a magnet has a net moment or is an antiferromagnet in 82 of 96, made strong magnets' net moments 14% too large on average, and gave moments to 13 of 22 that have no magnetic order. Its competing phases and elements may have used any of our builds. Put on one zero, their energies agreed within 0.13 meV per atom in nine of ten, but about one magnetic run in fifty ended in another state."}, "notes": ["The moments are spins alone, and a site's is that within a sphere whose radius is about 0.4 of its atom's shortest bond.", "The values with spin–orbit coupling rest on a further run, with no atom moved and the spins started along c. All the others leave it out.", "r²SCAN puts the magnetic metals Cr, Fe and Co too low in energy beside many of their compounds, so one that has been made can seem unstable, most of all where that element is among its competing phases.", "Plain r²SCAN's moments in the antiferromagnetic metals that we tested were about right where the measured ones are large, but 1 to 2 μB too high where those are about 2 μB or less. Plain r²SCAN also gives moments, small or large, to many metals that have no magnetic order."], "caution": "Some of these results are doubtful; see the notes after them.", "values": {"magnetic_order": "antiferromagnetic", "kind_of_order_is_decided_in_this_method": true, "net_moment_μB_per_formula_unit": 0.0, "site_moments_μB": {"Hf": [0.06, -0.06], "Zr": [0.03, -0.03], "Fe": [1.36, -1.36]}, "with_spin_orbit": {"sizes_of_spin_moments_μB": {"Fe": 1.34}}, "without_it_on_the_same_k_points": {"sizes_of_spin_moments_μB": {"Fe": 1.36}}, "list_of_orders": [{"order": "the ground state's order (spins opposed in none of the Fe–Fe pairs at 3.42 Å and 2/3 at 7.72 Å)", "energy_meV_per_magnetic_atom": -15.6}, {"order": "parallel spins", "energy_meV_per_magnetic_atom": 0}, {"order": "spins opposed in half of the Fe–Fe pairs at 3.42 Å and none at 7.72 Å", "energy_meV_per_magnetic_atom": 14.2}, {"order": "spins opposed in half of the Fe–Fe pairs at 3.42 Å and 2/3 at 7.72 Å", "energy_meV_per_magnetic_atom": 18.0}, {"order": "spins opposed in all of the Fe–Fe pairs at 3.42 Å and none at 7.72 Å (0.7 μB on Fe)", "energy_meV_per_magnetic_atom": 44}]}, "structure": {"cell": {"a": 7.75, "c": 3.394}, "sites": [["Hf", "3f", 0.2479, 0, 0], ["Zr", "3g", 0.5995, 0, 0.5], ["Fe", "1b", 0, 0, 0.5], ["Ga", "2c", "1/3", "2/3", 0]], "relaxed_in": "r²SCAN", "starting_structure": "a calculated one from the Open Quantum Materials Database"}, "ground_state": {"method": "r²SCAN", "program": "dft", "energy_above_hull_meV_per_atom": 35}, "notes_on_the_results": {"notes": ["By their coarse meshes of k-points, the list's energies can be several meV off.", "Spins are parallel out to 6.79 Å, and opposed in 2/3 of the Fe–Fe pairs at 7.75 Å and in 2/3 at 8.46 Å. The spins form alternating (100) layers, 6.7 Å apart.", "This is the lowest state found from 11 collinear starts. The list's distances and energies, per Fe, are from rougher runs with fewer k-points, on the structure relaxed from parallel spins. With the two compared states relaxed and with the full k-points, this state lies 18.8 meV per Fe below parallel spins. The list leaves out further states, from +45 up.", "In its magnetic order, a distortion shifts atoms by up to 0.02 Å, which is averaged out in the structure that is given."]}}